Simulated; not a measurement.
{"film": "amorphous In–Al–Zn oxide (In:Al:Zn = 1:1:1)", "atoms_in_a_cell": {"In": 22, "Al": 22, "Zn": 22, "O": 88}, "method": "Plane-wave PAW calculations in our DFT code, on periodic amorphous cells of 52 to 72 metal atoms, which a learned potential quenched and r²SCAN relaxed. The other methods are single points there, and the nuclei are at rest. DD-PBE0 has 1/ε∞ of exact exchange, and HISS is a double range-separated hybrid. DD-RSH-CAM has Thomas and Fermi's range here, counting any filled outer d shells, which isn't fitted to ε(q) as the published method's is. In the gaps that share is 0.304 and that range 1.25 Å⁻¹, while for ε∞ DD-PBE0's share is 1.11 over r²SCAN's ε∞ of the cell. The structures are from the one k-point (¼, ¼, ¼), and the levels and masses from a 2×2×2 mesh that includes Γ. Permittivities are by perturbation theory, with the field on a shifted 2×2×2 mesh in r²SCAN, and at that one k-point in DD-PBE0, which lowered a hybrid's ε∞ by 1% in a cell of InGaZnO₄. The middle of the smooth cutoff is at 540 eV, or 510 in the hybrids and 570 in TASK, and the ageing's trials were at 330.", "film's_making": "The film is modelled by 6 cubic and periodic cells of 154 atoms, with no surface and no hydrogen of their own. They're fully oxidised (In at +3, Al at +3, Zn at +2), so no cation dopes them, and they have no carriers. A learned potential cooled each from a melt, at 30 K/ps from 1,900 to 700 K, at no pressure. Its cations began mixed at random, and cells so small can't show whether they would separate. r²SCAN relaxed the cells to zero pressure, though a cube keeps a shear stress, mostly of 1 to 2 GPa, and aged them: it put a vacancy (neutral, and +2) or a proton at each O, or a hydride beside each metal atom, relaxed, undid that and relaxed again, and kept forms that were over 0.04 eV lower with no O–O or metal–metal bond. A wider search can still find lower ones. A sputtered or ALD film isn't made so, and its structure may differ.", "definitions": "The gap is from the highest filled level to the lowest empty one. The former is a localised tail state, so it isn't a Tauc gap. An edge's zero is the electrostatic potential within 0.5 Å of the O nuclei, less the free atom's, as a mean. It depends on the PAW datasets, so only changes between films in one method mean anything. Those aren't band offsets, since the zero moves with O's neighbours, as a core level does. The mass is the mean of three at the conduction band's minimum, with no carriers. The ions' part is harmonic and at fixed strain, and one soft mode can raise it greatly, so a film's is its cells' median. A metal atom is bonded to each O within 2.65 Å for In, 2.35 Å for Al and 2.5 Å for Zn. The number of atoms that a state is spread over is the inverse of the sum of their shares' squares. Bragg strength is the mean of the three largest |⟨exp(ik·r)⟩|², and crystal-like atoms are counted by Steinhardt's q₆, each for the more ordered of the cations and the anions. A cell that passed 0.35 or 25% was dropped.", "known_errors": "The following tests are of the same methods in amorphous In–Ga–Zn oxides, and not in this film. In one cell of InGaZnO₄, Γ alone gave gaps within 0.05 eV (1.1%) of this mesh's in r²SCAN, TASK, HSE06, PBE0, DD-RSH-CAM and G₀W₀, and finer meshes raised r²SCAN's ε∞ by 0.4%. G₀W₀'s gap there, at Γ, was 21% wider from HSE06 than from r²SCAN. Before any ageing, eight cells of InGaZnO₄ that were three times as large had mean gaps at Γ 11 ± 4% narrower in r²SCAN and 7 ± 2% in HSE06 than eight of 168 atoms (with standard errors). So the gap isn't converged in size, probably since a larger cell holds a deeper tail state. In r²SCAN those cells were 1.3 ± 0.8% denser, and their mean bonds 0.1 to 0.2% longer. For ten cells drawn at random across the films, r²SCAN in VASP (at 600 eV, with its own PAW datasets) gave gaps at Γ 1.2 to 2.7% narrower than our DFT code's, and pressures of 0.8 to 1.1 GPa, which our DFT code's stiffnesses turn into 0.8 to 1.2% more volume. With harder datasets, at 750 eV and Γ alone, one of them had −0.6 GPa.", "lab_check": "Measured amorphous oxides with Sn, Si or Mg were compared with the nearest of our films, or with a mean of two. Films with W, Al, Hf or any other added cation weren't checked, nor were any masses, edges or permittivities. Four densities, of In–Si and In–Sn oxides, were 7.2% off in r²SCAN (root mean square), and their changes by 60% of the measured ones, which misses our bars of 5 and 50%. In–Si's three were 5 to 9% too high and In–Sn's 4% too low, but they were measured in different ways. With no bar set, ours were 16 and 21% denser than an ALD Sn–Zn oxide and SnO₂ from solution. The peaks of nine In–O, Sn–O and Zn–O bond lengths were 0.8% off (root mean square), within our bar of 2%. Against six measured gaps of oxides with Sn or Mg, HSE06's were 17 to 45% too narrow (31% on average), which misses our bar of 15%, r²SCAN's 63% and TASK's 36%, while DD-RSH-CAM's were on average 18% too wide. HISS's and DD-PBE0's were 12 and 15% off, either way (root mean squares). No method gave the changes from film to film better than guessing none, though the papers' ways of reading a gap differ by about as much as their films do. A measured gap is an extrapolated onset, which leaves out the tail states that set these.", "network_in_r²SCAN": {"percent_of_atoms_by_their_number_of_bonds": {"In": {"4": 8, "5": 52, "6": 39}, "Al": {"4": 78, "5": 20, "6": 2}, "Zn": {"3": 4, "4": 78, "5": 18}, "O": {"2": 1, "3": 57, "4": 42, "5": 1}}, "bonds'_quartiles_Å": {"In–O": [2.101, 2.155, 2.222], "Al–O": [1.754, 1.774, 1.812], "Zn–O": [1.94, 1.986, 2.056]}, "percent_of_linked_polyhedra_that_share": {"a corner": 82, "an edge": 18, "a face": 0}, "radius_of_a_cell's_widest_void_to_the_nuclei_Å": 2.6, "Bragg_strength": 0.15, "percent_of_crystal-like_atoms": 1, "mean_Bader_charges_e": {"In": 1.94, "Al": 2.57, "Zn": 1.31, "O": -1.46}}, "edge_states_in_HSE06": {"highest_filled": {"atoms_that_it_is_spread_over": 10, "percent_on": {"In": 2, "Al": 1, "Zn": 10, "O": 87}}, "lowest_empty": {"atoms_that_it_is_spread_over": 110, "percent_on": {"In": 27, "Al": 6, "Zn": 15, "O": 52}}}, "warnings_on_these_values": ["DD-PBE0's ε∞: coarse_field_mesh (in 6 of 6 cells)", "permittivities: soft_polar_mode (in 5 of 6 cells)"], "values": {"gap, in eV": {"mean": {"r²SCAN": 1.72, "TASK": 2.71, "HSE06": 2.82, "HISS": 3.72, "DD-PBE0": 4.04, "DD-RSH-CAM": 4.79}, "standard_deviation_over_cells": {"r²SCAN": 0.08, "TASK": 0.09, "HSE06": 0.07, "HISS": 0.07, "DD-PBE0": 0.07, "DD-RSH-CAM": 0.06}}, "valence edge against a reference at the O atoms, in eV": {"mean": {"r²SCAN": -10.34, "TASK": -10.87, "HSE06": -11.16, "HISS": -12.19, "DD-PBE0": -11.96, "DD-RSH-CAM": -12.76}, "standard_deviation_over_cells": {"r²SCAN": 0.09, "TASK": 0.1, "HSE06": 0.09, "HISS": 0.09, "DD-PBE0": 0.09, "DD-RSH-CAM": 0.08}}, "conduction edge against a reference at the O atoms, in eV": {"mean": {"r²SCAN": -8.62, "TASK": -8.17, "HSE06": -8.34, "HISS": -8.47, "DD-PBE0": -7.92, "DD-RSH-CAM": -7.96}, "standard_deviation_over_cells": {"r²SCAN": 0.04, "TASK": 0.05, "HSE06": 0.05, "HISS": 0.05, "DD-PBE0": 0.05, "DD-RSH-CAM": 0.05}}, "electron's effective mass, in m₀": {"mean": {"r²SCAN": 0.311, "TASK": 0.383, "HSE06": 0.328}, "standard_deviation_over_cells": {"r²SCAN": 0.007, "TASK": 0.012, "HSE06": 0.007}}, "optical permittivity ε∞": {"mean": {"r²SCAN": 3.66, "DD-PBE0": 3.29}, "standard_deviation_over_cells": {"r²SCAN": 0.05, "DD-PBE0": 0.05}}, "ions' part of the static permittivity": {"median": {"r²SCAN": 7.9}, "standard_deviation_over_cells": {"r²SCAN": 0.7}}, "density, in g/cm³": {"mean": {"r²SCAN": 5.12}, "standard_deviation_over_cells": {"r²SCAN": 0.09}}, "mean In–O bond, in Å": {"mean": {"r²SCAN": 2.172}, "standard_deviation_over_cells": {"r²SCAN": 0.009}}, "mean Al–O bond, in Å": {"mean": {"r²SCAN": 1.796}, "standard_deviation_over_cells": {"r²SCAN": 0.011}}, "mean Zn–O bond, in Å": {"mean": {"r²SCAN": 2.008}, "standard_deviation_over_cells": {"r²SCAN": 0.013}}, "mean number of bonds of In": {"mean": {"r²SCAN": 5.31}, "standard_deviation_over_cells": {"r²SCAN": 0.15}}, "mean number of bonds of Al": {"mean": {"r²SCAN": 4.24}, "standard_deviation_over_cells": {"r²SCAN": 0.08}}, "mean number of bonds of Zn": {"mean": {"r²SCAN": 4.14}, "standard_deviation_over_cells": {"r²SCAN": 0.11}}, "mean number of bonds of O": {"mean": {"r²SCAN": 3.42}, "standard_deviation_over_cells": {"r²SCAN": 0.04}}}, "run_times": ["single points in r²SCAN, TASK, HSE06, HISS, DD-PBE0, DD-RSH-CAM, with the search for lower states, in our DFT code, 6 runs (154 atoms): 132 to 156 s each on one H100.", "effective masses by perturbation theory, in r²SCAN, TASK and HSE06, in our DFT code, 6 runs (154 atoms): 19 to 28 s each on one H100.", "permittivities by perturbation theory, in r²SCAN and then DD-PBE0, in our DFT code, 6 runs (154 atoms): 64 to 71 s each on one H100."]}